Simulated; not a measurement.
{"formula": "Ca2Zn4Ga3Ge", "space_group": "P-4m2", "property": "orbital make-up of the electronic states", "method": {"name": "r²SCAN, with Löwdin's projections of the states", "program": "our DFT code", "known_error": "In our tests on 61 crystals, our DFT code and VASP agreed within 0.05 eV on a centre and 1 point on a share nine times in ten, but another choice of orbitals often changes a share by 10 to 60% of itself, and typically moves a centre by 0.1 eV, or by 0.3 for an early metal's d and 0.7 for a metal's p."}, "notes": ["Our DFT code projects the states on free atoms' orbitals, made orthogonal by Löwdin's method, and our own script averages over energy, so counts and shares are approximate.", "A shell's centre is the mean energy of the middle 80% of its filled states, over all its element's atoms, and its marks are the means around their 10% and 90% points. Its count includes its share of the bonds, so a formally empty shell has one too.", "In our tests against measurement (in arXiv:1505.05245 and arXiv:2007.11150), r²SCAN put the d states of Zn and Cd 1.6 to 3.2 eV too high.", "Energies are from the Fermi level, and states are counted down to −17 eV. A shell may have gaps between its marks, so its centre is a mean and needn't be a level. Weight in a distant band can pull a mark far out, and the centre too.", "Densities of states are of both spins, and are converged to about 5%, except beside narrow peaks and in dips. Those at the Fermi level are averaged over about 0.1 eV, so beside a steep edge they take in its tail.", "The rest of the states lies in shells that aren't named, such as most elements' outer s, or in no orbital, as between the atoms. Most metals' empty p shells aren't projected on, so their neighbours' counts and shares take in part of that weight.", "The empty d shell of Ca is projected on for the shares, and not for the counts.", "The d shell of Ca is wide enough to take in part of the neighbours' states, so its weight at the Fermi level can be too high."], "values": {"filled_shells": {"Zn 3d": {"electrons_per_atom": 9.9, "centre_eV": -7.56, "lower_mark_eV": -8.0, "upper_mark_eV": -7.1}, "Ga 4s": {"electrons_per_atom": 1.5, "centre_eV": -6.38, "lower_mark_eV": -9.1, "upper_mark_eV": -2.2}, "Ga 4p": {"electrons_per_atom": 3.2, "centre_eV": -2.59, "lower_mark_eV": -7.0, "upper_mark_eV": -0.5}, "Ge 4s": {"electrons_per_atom": 1.6, "centre_eV": -8.45, "lower_mark_eV": -11.0, "upper_mark_eV": -3.0}, "Ge 4p": {"electrons_per_atom": 3.4, "centre_eV": -3.32, "lower_mark_eV": -7.6, "upper_mark_eV": -0.8}}, "states_at_the_fermi_level_per_eV_per_atom": 0.32, "mean_states_per_eV_per_atom_in_ranges_from_the_fermi_level": {"−1.5 to 0 eV": 0.41, "−0.3 to 0 eV": 0.34, "0 to 0.3 eV": 0.3, "0 to 1.5 eV": 0.21}, "shares_at_the_fermi_level_percent": {"Ga 4p": 49, "Ca 3d": 18, "Ge 4p": 11, "Ga 4s": 5, "Ge 4s": 2, "Zn 3d": 2, "the rest": 13}, "states_at_the_fermi_level_per_eV_per_atom_of_its_element": {"Ca 3d": 0.29, "Zn 3d": 0.015, "Ga 4s": 0.053, "Ga 4p": 0.53, "Ge 4s": 0.06, "Ge 4p": 0.34}}, "structure": {"cell": {"a": 4.166, "c": 10.896}, "sites": [["Ca", "2g", 0, 0.5, 0.2457], ["Zn", "1a", 0, 0, 0], ["Zn", "1b", 0.5, 0.5, 0], ["Zn", "2g", 0, 0.5, 0.6405], ["Ga", "1c", 0.5, 0.5, 0.5], ["Ga", "2g", 0, 0.5, 0.8652], ["Ge", "1d", 0, 0, 0.5]], "relaxed_in": "r²SCAN", "starting_structure": "a calculated one from the Alexandria database"}, "ground_state": {"method": "r²SCAN", "program": "our DFT code", "energy_above_hull_meV_per_atom": 48, "magnetic_order": "none"}, "notes_on_the_results": {"notes": ["Within 1.5 eV of the Fermi level the density of states, per eV and atom and averaged over about 0.1 eV, is highest (0.47) at −1.15 eV. Within 1.5 eV of the Fermi level it is lowest (0.092) at +1.25 eV."]}, "run_times": {"this_property": ["Our DFT code, r²SCAN single point with density of states, 2 runs (10 atoms, 324 k-points, 1,536-point k-mesh for the density of states): 34 to 44 s each on 16 vCPUs.", "Of these, the runs added for the analysis of the shells (methods run: r²SCAN) used 12 vCPU-minutes.", "Of these, the runs added for the analysis of the Fermi level (methods run: r²SCAN) used 9.1 vCPU-minutes.", "A calculation may also rest on runs that weren't added for it."]}}